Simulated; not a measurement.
{"formula": "Ti3Ir", "space_group": "Pm-3n", "property": "sound speeds, the Debye temperature, and rough estimates of the thermal conductivity", "method": {"name": "Christoffel's equation for sound, starting from the crystal as relaxed in revPBE", "program": "dft", "in_general": "The elastic constants, from strained cells in the ground state's own method, give the speeds and the Debye temperature. Cahill's model gives the conductivity of a glass, and Slack's formula a rough one for the crystal, with no scattering calculated and the anharmonicity guessed from Poisson's ratio. In our test on 51 measured crystals, with r²SCAN's elastic constants, Slack's was typically off by a factor of 2.6, either way. The ground state's own program gives the stresses. Our own scripts fit the elastic constants to them, and apply the published formulas."}, "structure": {"cell": {"a": 5.043}, "sites": [["Ti", "6c", 0.25, 0, 0.5], ["Ir", "2a", 0, 0, 0]], "relaxed_in": "revPBE", "starting_structure": "a measured one from the Crystallography Open Database"}, "values": {"longitudinal_sound_speed_of_a_polycrystal_in_km/s": null, "shear_sound_speed_of_a_polycrystal_in_km/s": null, "Debye_mean_of_the_sound_speeds_in_km/s": null, "highest_sound_speed_in_any_direction_in_km/s": null, "lowest_sound_speed_in_any_direction_in_km/s": null, "acoustic_impedance_of_a_polycrystal_in_MRayl": null, "Debye_temperature_from_the_elastic_constants_in_K": null, "least_lattice_thermal_conductivity_at_300_K_by_Cahill's_model_in_W/(m_K)": null, "lattice_thermal_conductivity_at_300_K_by_Slack's_formula_in_W/(m_K)": null}, "notes_on_the_results": {"notes": ["Sound, from the elastic constants by the DFT code's revPBE: not settled. Two cells with opposite strains lie on average 1.04 meV per atom lower than they would if their stress were linear in the strain, so the stresses give no reliable elastic constants. That happens where a strain of that size tips the atoms towards another arrangement."]}, "run_times": {"this_calculation": ["revPBE relaxation in a fixed cell for the elastic constants, 3 runs (8 atoms, 14×14×14 k-mesh): from 5 s (1 step) to 1.8 min (6 steps) on 16 vCPUs, summing to 3.4 min.", "revPBE single point for the elastic constants (8 atoms, 14×14×14 k-mesh): 8 s on 4 vCPUs (AMD EPYC).", "Together these used 55 vCPU-minutes."]}}